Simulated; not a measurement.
{"conductor": "Mo (bcc)", "grain_boundary": "asymmetric 40.5° boundary (5 -14 3)/(-5 -13 6) (Σ23)", "guest": "O", "series": ["One O atom in each repeat of the asymmetric 40.5° boundary (5 -14 3)/(-5 -13 6) (Σ23) of Mo (bcc)"], "method_of_the_energies": "Plane-wave PAW DFT in our DFT code, at 0 K, without vibrations or spin–orbit coupling. The periodic cell has 288 atoms, and two boundaries about 15 Å apart, which an inversion makes alike. r²SCAN relaxed its atoms (to 0.015 eV/Å, on a coarser mesh, and without the program's test for saddles) and its third vector. The energies are single points on a mesh of 14 k-points in the whole zone, in a single layer along the normal, with a Gaussian smearing of 0.15 eV extrapolated to none, and with the search for lower electronic states on. Those in PBEsol and RPBE are on r²SCAN's structures, scaled evenly to each method's own bulk volume. The plane waves fade out smoothly around 540 eV in r²SCAN, 510 eV in PBEsol and 510 eV in RPBE. The segregation energy is the cost of moving the guest to the boundary from the perfect crystal, so a negative one favours the boundary. In the perfect crystal the guest has the lowest of 3 forms that r²SCAN relaxed, in holes that a learned potential proposed or in an atom's place. That cell is fixed, and has 144 sites and 64 k-points. Any of the host's atoms that are gained or lost count at the bulk's energy. The clean boundary has the same cutoffs and k-points.", "method_of_the_resistance": "Landauer transmission at zero bias between two semi-infinite perfect crystals, from plane-wave PAW DFT in our DFT code, in r²SCAN, PBEsol and LAK (the meta-GGA of Lebeda, Aschebrock and Kümmel), all on one structure. The junction's potential comes from a slab of 433 atoms, with about 15 Å or more of each crystal, k-points that span 38 Å or more, a Gaussian smearing of 0.1 eV and no search for lower electronic states. Each crystal's potential comes from a bulk run of its own. The plane waves fade out smoothly around 540 eV in r²SCAN, 510 eV in PBEsol and 570 eV in LAK. The conductance per area, G, is averaged over the electrons' energies at 300 K, with the atoms at rest, and is summed over 42 inequivalent k-points in r²SCAN, on a fixed mesh of 10×8. With G₁ and G₂ the perfect crystals' ballistic conductances, the specific resistance is 1/G − (1/G₁ + 1/G₂)/2, a formula that takes the arriving electrons' directions to be randomised. 1 fΩ m² is 10⁻¹⁵ Ω m². The junction is one boundary of the periodic cell, cut midway to the next on each side, and not relaxed again. The program's second, refined self-consistent run was left out.", "structure_found_by": "The clean boundary is the lowest that r²SCAN relaxed after a search on learned potentials. The learned potential PET-MAD relaxed one O atom in each of 262 of the boundary's holes, which gave 86 unlike sites that lie within 4 Å of its plane and beside a disturbed atom. This series takes that potential's three lowest, and others spread evenly over its ranks. This one was number 8 from the lowest, and r²SCAN relaxed it, with no annealing. The guests repeat with the cell.", "tests": "For three lone O and C atoms at such boundaries in Ru and Cu, finer meshes at the boundary changed the segregation energy by at most 0.025 eV (2.5%). A finer sum over k-points, with 15 Å of each crystal in place of 11, changed the added resistance by at most 3% of itself. Thicker grains weren't tested with a guest. Without one, grains about 1.7 times as thick changed the resistance by 7% in MoSi2, by 4% in Cu and by under 2% in seven other conductors. On 15 ordered grain boundaries in 11 conductors, 25 Å of each crystal in the slab changed the resistance by at most 0.5%. As a second code, SIESTA with TBtrans repeated 21 of our smaller general boundaries and faults in PBEsol, on the same structures and by the same formula. Of those, 9 had guests, and all were drawn at random. Our DFT code's whole resistance differed from SIESTA's by a median 0.9%, and by at most 19%.", "lab_check": "We found no usable measurement of what a known amount of an impurity adds to a boundary's resistance. On elemental metals' clean boundaries this method missed its lab check, as in earlier studies, since real polycrystals resisted up to several times as much. These energies haven't been compared with measurements.", "geometry": {"chosen": "At random, from the boundaries with unlike planes on the two sides that fit a small periodic cell, are turned by over 15° and lie over 10° from a symmetric one, leaving out those near Σ3 to Σ11. It stands for a general boundary, but isn't a draw from a real film's.", "lower grain": {"plane": "(5 -14 3)", "along_x": "[-1 -1 -3]"}, "upper grain": {"plane": "(-5 -13 6)", "along_x": "[-1 -1 -3]"}, "disorientation_deg": 40.5, "that_smallest_equivalent_rotation's_axis_from_the_boundary's_normal_deg": 90, "sigma": 23, "largest_strain_of_either_grain_in_the_plane_percent": 0.0, "r²SCAN_lattice_constants_A": [3.151, 3.151, 3.151]}, "guests_per_nm2": 0.66, "segregation_energy_eV": {"r²SCAN": -2.15, "PBEsol": -2.04, "RPBE": -2.02}, "resistance": {"r²SCAN": {"specific_resistance_fOhm_m2": 1.02, "conductance_per_fOhm_m2": 0.5419, "perfect_crystal's_ballistic_conductance_per_fOhm_m2": {"lower grain": 1.23, "upper grain": 1.21}, "percent_of_channels_reflected": {"lower grain": 55.8, "upper grain": 55.2}, "percent_that_must_reflect_for_want_of_a_channel_at_the_same_wavevector_of_this_cell": {"lower grain": 4.0, "upper grain": 3.0}, "change_in_the_resistance_on_every_other_k_point_percent": 0.9}, "PBEsol": {"specific_resistance_fOhm_m2": 0.982, "conductance_per_fOhm_m2": 0.5625, "perfect_crystal's_ballistic_conductance_per_fOhm_m2": {"lower grain": 1.26, "upper grain": 1.25}, "percent_of_channels_reflected": {"lower grain": 55.5, "upper grain": 55.0}, "percent_that_must_reflect_for_want_of_a_channel_at_the_same_wavevector_of_this_cell": {"lower grain": 4.0, "upper grain": 3.0}, "change_in_the_resistance_on_every_other_k_point_percent": 0.1}, "LAK": {"specific_resistance_fOhm_m2": 1.07, "conductance_per_fOhm_m2": 0.5187, "perfect_crystal's_ballistic_conductance_per_fOhm_m2": {"lower grain": 1.18, "upper grain": 1.16}, "percent_of_channels_reflected": {"lower grain": 56.1, "upper grain": 55.4}, "percent_that_must_reflect_for_want_of_a_channel_at_the_same_wavevector_of_this_cell": {"lower grain": 4.0, "upper grain": 3.0}, "change_in_the_resistance_on_every_other_k_point_percent": 1.1}}, "its_range_across_methods_as_percent_of_their_mean": 9.1, "resistivity_that_one_such_boundary_across_a_line_every_10_nm_would_add_uOhm_cm": {"r²SCAN": 10.2, "PBEsol": 9.82, "LAK": 10.7}, "the_clean_boundary": {"r²SCAN_energy_J_m2": 2.13, "specific_resistance_fOhm_m2": {"r²SCAN": 0.928, "PBEsol": 0.891, "LAK": 0.975}}, "added_resistance": {"fOhm_m2": {"r²SCAN": 0.097, "PBEsol": 0.09, "LAK": 0.1}, "as_percent_of_the_clean": {"r²SCAN": 10.4, "PBEsol": 10.1, "LAK": 10.2}, "agreement": "Every method has the resistance rise.", "fOhm_m2_on_every_other_k_point": {"r²SCAN": 0.096, "PBEsol": 0.088, "LAK": 0.101}}, "the_boundary": {"about": "In r²SCAN, against the perfect crystal with as many atoms. An atom is disturbed if its dozen or so nearest neighbours lie, as a root mean square, over 0.27 Å from their places on either side. Those counts, the distances and the holes are of the host's atoms alone. A guest's neighbours reach to 1.25 times its shortest bond to another element, allowing for the atoms' sizes.", "guests": [{"height_over_the_boundary's_plane_A": -1.0, "neighbours_A": [["Mo", 1.99], ["Mo", 2.0], ["Mo", 2.15], ["Mo", 2.16], ["Mo", 2.35]], "Voronoi_volume_A3": 12.2, "Bader_charge_e": -1.24}], "the_guest_in_the_bulk": {"sort": "an added atom", "neighbours_A": [["Mo", 1.94], ["Mo", 1.94], ["Mo", 2.12], ["Mo", 2.2], ["Mo", 2.28], ["Mo", 2.42]], "Voronoi_volume_A3": 9.8, "Bader_charge_e": -1.28}, "farthest_that_a_host_atom_moved_A": 0.57, "with_the_guests": {"repeat's_area_A2": 150.6, "excess_volume_A3_per_A2": 0.3, "disturbed_atoms_per_nm2": 33.2, "thickness_of_their_layer_A": 5.7, "change_in_pairs_within_3.8_A_per_nm2": {"Mo–Mo": -11.3}, "shortest_distances_A": {"Mo–Mo": {"here": 2.47, "in_the_bulk": 2.73}}, "roomiest_hole's_distance_to_its_atoms_A": {"here": 2.26, "in_the_bulk": 1.76}}, "clean": {"repeat's_area_A2": 150.6, "excess_volume_A3_per_A2": 0.23, "disturbed_atoms_per_nm2": 34.5, "thickness_of_their_layer_A": 5.6, "change_in_pairs_within_3.8_A_per_nm2": {"Mo–Mo": -10.6}, "shortest_distances_A": {"Mo–Mo": {"here": 2.42, "in_the_bulk": 2.73}}, "roomiest_hole's_distance_to_its_atoms_A": {"here": 2.12, "in_the_bulk": 1.76}}}, "structure": {"repeat_in_the_plane_A": [[10.4499, 0.0, 0.0], [0.95, 14.4074, 0.0]], "lower_crystal": {"fills_the_heights_below_A": 0.0, "vectors_A": [[-5.225, 0.0, 0.0], [-0.95, -14.4074, 0.0], [0.475, -5.1992, 0.2078]], "atoms_A": [["Mo", 10.687, 9.803, -0.104]]}, "atoms_between_A": [["Mo", 0.706, 4.622, 0.053], ["Mo", 5.931, 4.623, 0.059], ["Mo", 7.366, 13.805, 0.33], ["Mo", 2.141, 13.808, 0.333], ["Mo", 2.61, 8.607, 0.54], ["Mo", 7.838, 8.604, 0.54], ["Mo", 3.084, 3.431, 0.688], ["Mo", 8.31, 3.426, 0.687], ["Mo", 4.515, 12.607, 0.962], ["Mo", 9.74, 12.605, 0.966], ["Mo", 10.216, 7.42, 1.164], ["Mo", 4.988, 7.421, 1.164], ["Mo", 0.236, 2.242, 1.306], ["Mo", 5.463, 2.238, 1.306], ["Mo", 6.891, 11.415, 1.601], ["Mo", 1.668, 11.413, 1.605], ["Mo", 7.358, 6.237, 1.758], ["Mo", 2.134, 6.245, 1.763], ["Mo", 2.615, 1.037, 1.933], ["Mo", 7.844, 1.033, 1.939], ["Mo", 9.268, 10.228, 2.226], ["Mo", 4.033, 10.23, 2.232], ["Mo", 4.51, 5.062, 2.373], ["Mo", 9.737, 5.06, 2.381], ["Mo", 11.163, 14.242, 2.577], ["Mo", 5.943, 14.244, 2.584], ["Mo", 6.419, 9.036, 2.864], ["Mo", 1.193, 9.043, 2.875], ["Mo", 1.648, 3.877, 2.953], ["Mo", 6.878, 3.872, 2.955], ["Mo", 3.091, 13.037, 3.254], ["Mo", 8.315, 13.041, 3.256], ["Mo", 3.538, 7.859, 3.452], ["Mo", 8.777, 7.862, 3.459], ["Mo", 4.04, 2.69, 3.556], ["Mo", 9.268, 2.679, 3.572], ["Mo", 5.433, 11.857, 3.875], ["Mo", 10.67, 11.856, 3.892], ["Mo", 5.944, 6.66, 4.084], ["Mo", 0.72, 6.668, 4.088], ["Mo", 6.434, 1.478, 4.171], ["Mo", 1.197, 1.489, 4.171], ["Mo", 7.843, 10.676, 4.515], ["Mo", 2.606, 10.68, 4.534], ["Mo", 8.292, 5.471, 4.655], ["Mo", 3.052, 5.491, 4.664], ["Mo", 3.584, 0.301, 4.785], ["Mo", 8.827, 0.264, 4.806], ["Mo", 4.971, 9.473, 5.127], ["Mo", 10.206, 9.5, 5.158], ["Mo", 5.461, 4.312, 5.275], ["Mo", 10.678, 4.288, 5.297], ["Mo", 1.683, 13.5, 5.467], ["Mo", 6.854, 13.526, 5.495], ["Mo", 2.574, 3.152, 5.78], ["Mo", 7.814, 3.141, 5.791], ["Mo", 7.365, 8.208, 5.825], ["Mo", 2.118, 8.289, 5.855], ["Mo", 4.518, 7.096, 6.249], ["Mo", 9.757, 7.09, 6.254], ["Mo", 9.244, 12.372, 6.317], ["Mo", 3.976, 12.365, 6.332], ["Mo", 4.943, 1.983, 6.383], ["Mo", 10.19, 1.888, 6.428], ["Mo", 6.399, 10.93, 6.647], ["Mo", 1.065, 11.164, 6.777], ["Mo", 7.56, 0.798, 6.944], ["Mo", 2.304, 0.817, 6.964], ["Mo", 1.553, 5.908, 7.194], ["Mo", 6.778, 5.895, 7.197], ["O", 5.887, 12.762, 7.257], ["Mo", 8.79, 9.896, 7.417], ["Mo", 3.561, 9.924, 7.417], ["Mo", 9.102, 4.585, 7.518], ["Mo", 3.87, 4.581, 7.527], ["Mo", 11.157, 14.045, 7.808], ["Mo", 5.068, 0.166, 8.077], ["Mo", 1.365, 2.986, 8.166], ["Mo", 6.587, 2.972, 8.178], ["Mo", 5.987, 8.996, 8.261], ["Mo", 0.76, 9.054, 8.268], ["Mo", 9.222, 7.054, 8.662], ["Mo", 3.999, 7.032, 8.664], ["Mo", 7.277, 11.933, 8.958], ["Mo", 2.205, 11.883, 8.968], ["Mo", 8.619, 14.218, 9.229], ["Mo", 9.125, 2.186, 9.234], ["Mo", 3.381, 14.224, 9.249], ["Mo", 3.862, 2.237, 9.313], ["Mo", 10.583, 4.604, 9.686], ["Mo", 5.356, 4.592, 9.686], ["Mo", 1.465, 6.86, 9.85], ["Mo", 6.688, 6.856, 9.856], ["Mo", 9.702, 11.411, 9.859], ["Mo", 8.227, 9.108, 9.965], ["Mo", 3.021, 9.082, 9.973], ["Mo", 4.47, 11.388, 10.072], ["Mo", 11.036, 13.741, 10.407], ["Mo", 5.779, 13.755, 10.478], ["Mo", 1.013, 1.7, 10.557], ["Mo", 6.257, 1.706, 10.583], ["Mo", 7.736, 4.024, 10.735], ["Mo", 2.506, 4.052, 10.752], ["Mo", 9.123, 6.312, 11.126], ["Mo", 3.897, 6.309, 11.135], ["Mo", 10.558, 8.643, 11.183], ["Mo", 5.346, 8.621, 11.21], ["Mo", 6.807, 10.918, 11.321], ["Mo", 1.559, 10.903, 11.331], ["Mo", 8.211, 13.247, 11.61], ["Mo", 2.97, 13.247, 11.626], ["Mo", 8.646, 1.199, 11.804], ["Mo", 3.419, 1.21, 11.827], ["Mo", 10.08, 3.488, 12.054], ["Mo", 4.856, 3.497, 12.073], ["Mo", 6.305, 5.818, 12.321], ["Mo", 1.071, 5.828, 12.325], ["Mo", 7.719, 8.143, 12.483], ["Mo", 2.491, 8.139, 12.487], ["Mo", 9.164, 10.452, 12.606], ["Mo", 3.94, 10.446, 12.615], ["Mo", 10.566, 12.74, 12.8], ["Mo", 5.347, 12.746, 12.844], ["Mo", 0.589, 0.678, 13.048], ["Mo", 5.818, 0.68, 13.066], ["Mo", 2.004, 3.0, 13.272], ["Mo", 7.241, 2.997, 13.273], ["Mo", 8.668, 5.305, 13.53], ["Mo", 3.444, 5.308, 13.539], ["Mo", 10.093, 7.643, 13.727], ["Mo", 4.865, 7.64, 13.734], ["Mo", 1.071, 9.939, 13.885], ["Mo", 6.298, 9.937, 13.894], ["Mo", 7.721, 12.247, 14.066], ["Mo", 2.489, 12.25, 14.07], ["Mo", 8.196, 0.179, 14.294], ["Mo", 2.963, 0.181, 14.306], ["Mo", 9.618, 2.49, 14.529], ["Mo", 4.389, 2.491, 14.534], ["Mo", 5.82, 4.81, 14.77], ["Mo", 0.599, 4.813, 14.776], ["Mo", 7.253, 7.134, 14.98], ["Mo", 2.023, 7.134, 14.99], ["Mo", 8.67, 9.441, 15.15], ["Mo", 3.438, 9.441, 15.155]], "upper_crystal": {"fills_the_heights_above_A": 15.256, "vectors_A": [[-5.225, 0.0, 0.0], [-0.95, -14.4074, 0.0], [1.425, 2.3177, 0.2078]], "atoms_A": [["Mo", 8.666, 9.441, 15.153]]}}, "run_times": ["relaxations of the guest in the boundary's holes, on the learned potential PET-MAD (288 atoms): 1,508 s on 32 vCPUs (AMD EPYC).", "r²SCAN relaxation of the boundary with its guest, in our DFT code (288 atoms): 27 s on one H200.", "r²SCAN single points of the grains' perfect crystals, in our DFT code, 2 runs (1 atoms): 8 to 12 s each on one H200.", "r²SCAN relaxation of the clean boundary, in our DFT code (286 atoms): 16 s on one H200.", "relaxations of the guest in the perfect crystal's holes, on the learned potential PET-MAD (145 atoms): 72 s on 32 vCPUs (AMD EPYC).", "r²SCAN relaxation of the guest in the perfect crystal, in our DFT code, 3 runs (144 to 145 atoms): 22 to 33 s each on one H200.", "r²SCAN single point of the perfect supercell, in our DFT code, 2 runs (144 atoms): 8 to 79 s each on one H200.", "r²SCAN single point of the guest in the perfect crystal, in our DFT code (145 atoms): 90 s on one H200.", "PBEsol relaxation of the bulk, in our DFT code (1 atoms): 7 s on 16 vCPUs (AMD EPYC).", "PBEsol single point of the guest in the perfect crystal, in our DFT code (145 atoms): 57 s on one H200.", "PBEsol single point of the perfect supercell, in our DFT code (144 atoms): 38 s on one H200.", "RPBE relaxation of the bulk, in our DFT code (1 atoms): 9 s on 16 vCPUs (AMD EPYC).", "RPBE single point of the guest in the perfect crystal, in our DFT code (145 atoms): 58 s on one H200.", "RPBE single point of the perfect supercell, in our DFT code (144 atoms): 38 s on one H200.", "r²SCAN single point of the bicrystal with its guests, in our DFT code (288 atoms): 171 s on one H200.", "PBEsol single point of the bicrystal with its guests, in our DFT code (288 atoms): 84 s on one H200.", "PBEsol single points of the grains' perfect crystals, in our DFT code (1 atoms): 18 s on one H200.", "RPBE single point of the bicrystal with its guests, in our DFT code (288 atoms): 93 s on one H200.", "RPBE single points of the grains' perfect crystals, in our DFT code (1 atoms): 10 s on one H200.", "r²SCAN single point of the bicrystal, in our DFT code (286 atoms): 163 s on one H200.", "PBEsol single point of the bicrystal, in our DFT code (286 atoms): 86 s on one H200.", "RPBE single point of the bicrystal, in our DFT code (286 atoms): 91 s on one H200.", "r²SCAN transmission in our DFT code, 2 runs (432 to 433 atoms): 552 to 554 s each on one H200.", "PBEsol transmission in our DFT code, 2 runs (432 to 433 atoms): 506 to 567 s each on one H200.", "LAK transmission in our DFT code, 2 runs (432 to 433 atoms): 607 to 610 s each on one H200.", "r²SCAN relaxation of the boundary with its guests taken out again, in our DFT code (286 atoms): 25 s on one H200."]}